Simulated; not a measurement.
{"formula": "Mg2VO4", "space_group": "I4_1/amd", "property": "pair of antisites", "of": {"defect": "Mg and V on each other's sites", "charge": 0}, "method": {"name": "r²SCAN+U (U = 1 eV on V) supercell, relaxed in a fixed cell", "program": "dft", "known_error": "It wasn't checked against measurement; in our tests larger cells changed it by up to 0.52 eV, and may change it by more where the two atoms aren't neighbours or leave their sites."}, "notes": ["Only the neutral defect was calculated, though in a crystal with a gap a charged one may cost less.", "The remaining notes are on the crystal's structure and ground state.", "A real form can lie above another if it is made at high pressure or temperature. DFT can also misrank two forms, as r²SCAN puts rutile above anatase, and hcp Co above bcc.", "r²SCAN+U can choose the wrong magnetic order, or give one to a crystal that really has none.", "A U can give moments to a compound with one d electron that really has none, as it does the metal SrVO₃, and VO₂, whose ions really pair."], "caution": "The crystal's structure or ground state is in some doubt; see the notes after the results.", "structure": {"origin_choice": 2, "cell": {"a": 5.84, "c": 8.467}, "sites": [["Mg", "8c", 0, 0, 0], ["V", "4b", 0, 0.25, 0.375], ["O", "16h", 0, 0.0018, 0.2454]], "relaxed_in": "r²SCAN+U (U = 1 eV on V)", "starting_structure": "a calculated one from the Materials Project"}, "values": {"energy_to_exchange_two_nearby_atoms_eV": null}, "ground_state": {"method": "r²SCAN+U", "program": "dft", "energy_above_hull_meV_per_atom": 43, "magnetic_order": "ferromagnetic", "kind_of_order_is_decided_in_this_method": false}, "notes_on_the_results": {"notes": ["Its energy isn't settled. It changes the moments of atoms over 5.1 Å away by up to 0.7 μB, so the supercell has left the crystal's magnetic state. It changes how the orbitals are filled over 5.1 Å away, so the supercell has left the crystal's state. In a supercell of 84 atoms that repeats every 10.2 Å, the calculation gave 0.69 eV for the exchange of Mg–V (3.49 Å). The swap is set against the supercell relaxed without it, which lies 0.02 eV above the undistorted crystal. A lone swap's energy in this crystal may be very different, so nothing here counts as a value. A learned potential (PET-OMat) gave DFT its first guess.", "The remaining notes are on the crystal's structure and ground state.", "Another structure of this formula, one built by analogy in space group Imma, lies 29 meV per atom below the crystal.", "The magnetic order is undecided, since the lowest states are too close to rank with confidence.", "The gap depends on the order: in r²SCAN+U and on the same k-points, another state, with opposed spins and no net moment, has a gap that is 0.11 eV wider."]}, "run_times": {"this_property": ["The learned potential PET-OMat, relaxations of a supercell with an antisite pair (84 atoms, 2 defect positions): 73 s on 16 vCPUs (AMD EPYC).", "r²SCAN+U relaxation in a fixed cell, 3 runs (84 atoms, 18 k-points, spin-polarised): from 5.9 min (9 steps) to 19 min (6 steps) on 16 vCPUs (Intel Xeon), summing to 36 min.", "r²SCAN+U single point, 5 runs (84 atoms, spin-polarised): from 2.8 min (18 k-points) to 7.5 min (4×4×4 k-mesh) on 16 vCPUs (Intel Xeon), summing to 27 min.", "r²SCAN+U single point, 2 runs (14 atoms, spin-polarised): 23 s (108 k-points) and 29 s (384 k-points) on 4 vCPUs.", "Together these used 17 vCPU-hours.", "Its runs, timed or not, include those on the perfect crystal."]}}